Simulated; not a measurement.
{"formula": "Ba2PdP3", "space_group": "P2_1/c", "property": "relaxed structure and formation energy", "method": {"name": "r²SCAN+rVV10", "program": "dft", "known_error": "On compounds with a large volume per atom in our tests, it missed measured formation enthalpies by 0.06 eV per atom and volumes by 1.7% on average. Its competing phases and elements may have used any of our builds. Put on one zero, their energies agreed within 0.13 meV per atom in nine of ten, but about one magnetic run in fifty ended in another state."}, "notes": ["A learned potential took the relaxation's first steps, and DFT finished it. No distortion of lower symmetry was looked for, except any that an order of spins or orbitals brings, so the crystal may be unstable against one.", "The hull is built from a list of measured and predicted phases of these elements, in the same method. Most of those were relaxed by a learned potential and then loosely by DFT, which in a few left the potential's cell as it was.", "In our tests the cohesive energies of 22 transition metals missed by 0.4 eV per atom on average, and a compound carries its elements' errors in proportion.", "The states at the Fermi level are averaged over about 0.1 eV.", "A label such as Ba1 counts that element's sites, in the structure's order.", "The formation energy is relative to bcc Ba, fcc Pd (ferromagnetic in r²SCAN+rVV10, unlike the real metal; the moments lower that metal by about 10 meV per Pd atom) and black P (measured enthalpies usually start from red P or else from white P, which lies higher).", "Our list of phases has no other structure of this formula, so none was compared."], "structure": {"cell": {"a": 6.451, "b": 7.202, "c": 12.823, "beta": 91.89}, "sites": [["Ba", "4e", 0.1215, 0.2447, 0.1629], ["Ba", "4e", 0.3321, 0.749, 0.5609], ["Pd", "4e", 0.3843, 0.6002, 0.3065], ["P", "4e", 0.1847, 0.108, 0.9046], ["P", "4e", 0.1851, 0.0918, 0.4046], ["P", "4e", 0.403, 0.5731, 0.808]], "relaxed_in": "r²SCAN+rVV10", "before_relaxation": {"source": "a calculated one from the Materials Project", "space_group": "P2_1/c", "cell": {"a": 6.539, "b": 7.208, "c": 12.982, "beta": 91.72}, "sites": [["Ba", "4e", 0.1205, 0.2444, 0.1632], ["Ba", "4e", 0.3331, 0.7486, 0.5605], ["Pd", "4e", 0.3852, 0.5994, 0.3067], ["P", "4e", 0.1856, 0.1098, 0.9034], ["P", "4e", 0.1888, 0.0904, 0.4033], ["P", "4e", 0.4041, 0.5729, 0.8074]]}}, "values": {"formation_energy_eV_per_atom": -1.094, "energy_above_hull_meV_per_atom": 0, "cohesive_energy_eV_per_atom": 4.35, "band_gap_eV": 0.0, "states_at_fermi_level_per_eV_per_atom": 0.4, "unenhanced_sommerfeld_coefficient_mJ_per_K2_per_mol_of_atoms": 0.95, "density_g_per_cm3": 5.29, "volume_Å3_per_atom": 24.81, "magnetic_order": "none", "dimensions_of_bonding": 3, "is_polar": false, "nearest_neighbours_Å": {"P–P": 2.16, "Pd–P": 2.36, "Ba–P": 3.29}, "neighbours": {"Ba1": "9 P at 3.29 to 3.66 Å and 3 Pd (1 at 3.36, 1 at 3.46 and 1 at 3.55 Å)", "Ba2": "9 P at 3.29 to 3.57 Å and 3 Pd (1 at 3.34, 1 at 3.46 and 1 at 3.52 Å)", "Pd": "3 P (1 at 2.36, 1 at 2.37 and 1 at 2.39 Å) [PdP₃ trigonal plane]", "P1": "1 P at 2.16 Å, 1 Pd at 2.37 Å (P–P–Pd 129°) and 6 Ba at 3.29 to 3.53 Å", "P2": "2 P at 2.16 and 2.24 Å (122° apart) and 6 Ba at 3.29 to 3.57 Å", "P3": "1 P at 2.24 Å, 2 Pd at 2.36 and 2.39 Å and 6 Ba at 3.32 to 3.66 Å"}, "lowest_mixture_of_other_formulas": [{"formula": "BaPdP2", "space_group": "Cmcm", "share_of_atoms": 0.444, "formation_energy_eV_per_atom": -0.991, "structure_is_from": "our own calculations"}, {"formula": "Ba3P4", "space_group": "Fdd2", "share_of_atoms": 0.389, "formation_energy_eV_per_atom": -1.186, "structure_is_from": "the Materials Project"}, {"formula": "BaPdP", "space_group": "P2_13", "share_of_atoms": 0.167, "formation_energy_eV_per_atom": -1.114, "structure_is_by_analogy": true}], "energy_above_that_mixture_meV_per_atom": -7}, "notes_on_the_results": {"notes": ["Through its 9 P, Ba1 shares faces with 8 Ba, edges with 6 Ba and 3 Pd, and corners with 6 Ba and 3 Pd. Through its 9 P, Ba2 shares faces with 7 Ba, edges with 7 Ba and 3 Pd, and corners with 6 Ba and 3 Pd. Through its 3 P, Pd shares edges with 6 Ba, and corners with 6 Ba and 2 Pd (Pd–P–Pd 123°).", "The relaxed crystal is itself among the listed phases, one from the Materials Project, and the Materials Project or the COD lists a sample in its space group.", "No lower state came from starting with parallel or opposed spins."]}, "run_times": {"relaxation_and_ground_state": ["The learned potential PET-MAD, first guess at the structure, which DFT may not use (24 atoms): 13 s on 4 vCPUs (AMD EPYC).", "r²SCAN+rVV10 single point, 11 runs: from 11 s (24 atoms, 64 k-points, light settings) to 43 s (24 atoms, 75 k-points, spin-polarised, light settings) on 16 vCPUs, summing to 5.1 min.", "r²SCAN+rVV10 relaxation (24 atoms, 64 k-points, 6 steps): 36 s on 16 vCPUs (AMD EPYC).", "r²SCAN+rVV10 single point with band energies (24 atoms, 72 k-points, bands at 136 k-points): 57 s on 16 vCPUs (AMD EPYC).", "Together these used 1.8 vCPU-hours."]}}